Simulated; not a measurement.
{"formula": "Nb4MnRu3", "space_group": "P4/mmm", "property": "orbital make-up of the electronic states", "method": {"name": "r²SCAN, with Löwdin's projections of the states", "program": "our DFT code", "known_error": "In our tests on 61 crystals, our DFT code and VASP agreed within 0.05 eV on a centre and 1 point on a share nine times in ten, but another choice of orbitals often changes a share by 10 to 60% of itself, and typically moves a centre by 0.1 eV, or by 0.3 for an early metal's d and 0.7 for a metal's p."}, "notes": ["Our DFT code projects the states on free atoms' orbitals, made orthogonal by Löwdin's method, and our own script averages over energy, so counts and shares are approximate.", "A shell's centre is the mean energy of the middle 80% of its filled states, over all its element's atoms, and its marks are the means around their 10% and 90% points. Its count includes its share of the bonds, so a formally empty shell has one too.", "Energies are from the Fermi level, and states are counted down to −12 eV, or −17 for Nb 4d. A shell may have gaps between its marks, so its centre is a mean and needn't be a level. Weight in a distant band can pull a mark far out, and the centre too.", "Densities of states are of both spins, and are converged to about 5%, except beside narrow peaks and in dips. Those at the Fermi level are averaged over about 0.1 eV, so beside a steep edge they take in its tail.", "The rest of the states lies in shells that aren't named, such as most elements' outer s, or in no orbital, as between the atoms. Most metals' empty p shells aren't projected on, so their neighbours' counts and shares take in part of that weight.", "The remaining notes are on the crystal's structure and ground state.", "r²SCAN can give a metal moments that are too large, or that the real one lacks, and can choose the wrong order."], "caution": "The crystal's structure or ground state is in some doubt; see the notes after the results.", "structure": {"cell": {"a": 3.067, "c": 13.104}, "sites": [["Nb", "2g", 0, 0, 0.1156], ["Nb", "2g", 0, 0, 0.3714], ["Mn", "1c", 0.5, 0.5, 0], ["Ru", "1d", 0.5, 0.5, 0.5], ["Ru", "2h", 0.5, 0.5, 0.238]], "relaxed_in": "r²SCAN", "starting_structure": "a calculated one from the Alexandria database"}, "values": {"filled_shells": {"Nb 4d": {"electrons_per_atom": 4.1, "centre_eV": -3.23, "lower_mark_eV": -5.1, "upper_mark_eV": -0.9}, "Mn 3d": {"electrons_per_atom": 5.9, "centre_eV": -2.26, "lower_mark_eV": -3.9, "upper_mark_eV": -1.1}, "Ru 4d": {"electrons_per_atom": 7.3, "centre_eV": -3.29, "lower_mark_eV": -5.0, "upper_mark_eV": -1.4}}, "states_at_the_fermi_level_per_eV_per_atom": 0.72, "mean_states_per_eV_per_atom_in_ranges_from_the_fermi_level": {"−1.5 to 0 eV": 0.57, "−0.3 to 0 eV": 0.71, "0 to 0.3 eV": 0.95, "0 to 1.5 eV": 1.44}, "shares_at_the_fermi_level_percent": {"Nb 4d": 55, "Ru 4d": 30, "Mn 3d": 6, "the rest": 9}, "states_at_the_fermi_level_per_eV_per_atom_of_its_element": {"Nb 4d": 0.79, "Mn 3d": 0.37, "Ru 4d": 0.58}}, "ground_state": {"method": "r²SCAN", "program": "our DFT code", "energy_above_hull_meV_per_atom": 105, "magnetic_order": "antiferromagnetic"}, "notes_on_the_results": {"notes": ["Within 1.5 eV of the Fermi level the density of states, per eV and atom and averaged over about 0.1 eV, is highest (1.99) at +0.70 eV. Within 1.5 eV of the Fermi level it is lowest (0.31) at −0.75 eV.", "The remaining notes are on the crystal's structure and ground state.", "The ground state leaves out spin–orbit coupling, which is strong on Ru, and can change or remove the moments, and with them the order and any gap."]}, "run_times": {"this_property": ["Our DFT code, r²SCAN single point with density of states (16 atoms, 432 k-points, 1,323-point k-mesh for the density of states, spin-polarised): 2.0 min on 16 vCPUs (AMD EPYC)."]}}